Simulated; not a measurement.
{"material": "P6₃/m Nb₃Se₄(10-10) on R-3m HgIn(01-12)", "family": "joints between two conductors", "design": {"substrate": "HgIn", "film": "Nb3Se4", "fit": 1}, "method": "One abrupt interface between two stoichiometric slabs in vacuum, at 0 K, with the film strained to the substrate. Indices are on the axes of each space group's standard setting. Each crystal was relaxed beforehand in r²SCAN+rVV10 in VASP. The learned potential PET-MAD ranked its faces and endings, and with D3 chose the arrangement, and but for magnetic metals and some other magnets set the film's thinning and inner displacements and each slab's far face, which DFT holds as they are. r²SCAN+rVV10 in our DFT code (PAW, 480 eV, dipole correction) relaxed up to 6 Å on each side of the interface, and the same atoms of each slab alone, for up to three pairs of endings. The values are those of the pair with the highest work of separation less the cost of its two cuts, which is the potential's less what the bare slabs gain in DFT.", "check_against_measurements": {"summary": "The works were compared with published values for 30 pairs. The 6 pairs of solid elements, whose values rest on estimated surface energies, were 0.27 J/m² off (root mean square), but the 24 of a metal on a carbide, nitride or boride, mostly measured as liquid drops and then raised by 28% (the median by which the solid metals' calculated surface energies exceed their liquids' measured surface tensions), were 1.3 J/m² too high on average, and their differences hardly beat predicting none (1.15 against 1.26 J/m²). The work functions of 41 faces, nearly all of elements, were 0.31 eV off, and 0.11 eV too low on average. Works between other compounds, and the distance, are unchecked. About a fifth of the library was added after this comparison: most of its magnets, ordered alloys and semimetals, every crystal of over 24 atoms, and those with Pr, Nd or a noble gas.", "properties": {"work of separation": {"bar": "missed, with an error in a change of 1.18 J/m², against a bar of 0.45 and 1.44 for predicting no change", "least_change_taken_as_resolved": "1.45 J/m²"}, "contact potential": {"bar": "missed, with an error in a change of 0.41 eV, against a bar of 0.30 and 0.82 for predicting no change", "least_change_taken_as_resolved": "0.45 eV"}}}, "warnings": ["Nothing tests how far the two crystals would react in time, or whether this interface could be grown. Other faces, endings or oxygen contents can give very different values."], "substrate": {"formula": "HgIn", "space_group": "R-3m", "lattice_lengths_A": [3.67, 3.67, 12.975], "face": "(01-12)", "cells_in_the_ending": 1, "outer_planes_before_relaxing": "HgIn, HgIn at 2.9 Å", "on_the_relaxed_bare_face": "each element's outermost atom lies at a depth of 0.0 Å for Hg and 0.3 Å for In", "bare_work_function_eV": 4.03}, "film": {"formula": "Nb3Se4", "space_group": "P6_3/m", "lattice_lengths_A": [10.063, 10.063, 3.47], "face": "(10-10)", "cells_in_the_ending": 1, "outer_planes_before_relaxing": "Nb, Se at 0.4 Å, Se at 1.5 Å, Nb at 1.9 Å", "on_the_relaxed_bare_face": "each element's outermost atom lies at a depth of 0.0 Å for Nb and 0.1 Å for Se", "note": "The lattice lengths are the unstrained crystal's, and the bare levels the strained film's.", "bare_work_function_eV": 3.63}, "fit": "3 cells of Nb₃Se₄(10-10) on 6 of HgIn(01-12), with [0001] along [21-3-2], in 106.0 Å² and 144 atoms; the film is strained by +3.6% and −2.2% in the plane and −0.1% along its normal", "values": {"work_of_separation_J_per_m2": 1.13, "shortest_distance_across_A": 2.8, "contact_potential_eV": -0.4}, "standard_errors": {}, "definitions": {"work_of_separation_J_per_m2": "The energy to part the interface into two relaxed slabs, with the film still strained.", "shortest_distance_across_A": "The shortest distance between an atom of the substrate and one of the film.", "contact_potential_eV": "The film's work function less the substrate's, on the bare faces that join."}, "search": ["the learned potential PET-MAD, with D3's dispersion, relaxed 32 placings of 2 pairs of endings, and has a work of separation of 1.26 J/m² for this one", "HgIn ends, before relaxing and in one cell of its face, in HgIn, HgIn at 2.9 Å", "Nb₃Se₄ ends, before relaxing and in one cell of its face, in Nb, Se at 0.4 Å, Se at 1.5 Å, Nb at 1.9 Å"], "other_endings": ["in the same DFT with Nb₃Se₄ ending in Se, Se₂ at 0.5 Å, Nb at 0.9 Å, Nb₂ at 1.9 Å, which ranks 0.48 J/m² behind: contact potential +0.99 eV and work of separation 0.66 J/m², with a bare work function of 5.02 eV for Nb₃Se₄ and Se–In nearest across (its joined cell's furthest atom, of Hg, moved 0.57 Å)"], "bonding": "shortest distance across 2.80 Å (Se–In, the film's atom first); contacts within 1.17 times their covalent radii and 0.7 Å of both atoms' shortest: Se–In 1.9 per nm² at 2.80–2.84 Å, Nb–Hg 4.7 per nm² at 2.86–3.14 Å, Se–Hg 0.9 per nm² at 2.87 Å, Nb–In 4.7 per nm² at 2.97–3.27 Å", "structure": {"cell_A": [[3.67, 9.632, 0.0], [-11.01, 0.0, 0.0], [0.0, 0.0, 43.2]], "symbols": "Hg In Hg In Hg In Hg In Hg In Hg In Hg In Hg In Hg In Hg In Hg In Hg In Hg In Hg In Hg In Hg In Hg In Hg In Hg In Hg In Hg In Hg In Hg In Hg In Hg In Hg In Hg In Hg In Hg In Hg In Se Se Se Nb Nb Nb Nb Se Se Se Nb Se Se Nb Se Se Se Nb Nb Nb Nb Se Se Se Nb Se Se Nb Se Se Se Nb Nb Nb Nb Se Se Se Nb Se Se Nb Se Se Se Nb Nb Nb Nb Se Se Se Nb Se Se Nb Se Se Se Nb Nb Nb Nb Se Se Se Nb Se Se Nb Se Se Se Nb Nb Nb Nb Se Se Se Nb Se Se Nb", "substrate_atoms": 60, "positions_from_the_learned_potential_A": [[-7.33, 4.58, 6.89], [-5.49, 2.18, 7.22], [-5.52, 0.67, 9.86], [-7.35, 3.11, 9.94], [-7.34, 2.02, 12.7], [-5.5, 4.43, 12.7], [-5.45, 3.34, 15.43], [-7.19, 0.78, 15.38], [-8.1, 0.24, 18.44], [-5.62, 1.8, 18.11], [-7.33, 9.4, 6.89], [-5.49, 6.99, 7.22], [-5.52, 5.49, 9.86], [-7.35, 7.92, 9.94], [-7.34, 6.84, 12.7], [-5.5, 9.24, 12.7], [-5.49, 8.18, 15.52], [-7.25, 5.72, 15.5], [-7.26, 4.18, 18.9], [-5.67, 6.79, 18.16], [-3.66, 4.58, 6.89], [-1.82, 2.18, 7.22], [-1.85, 0.67, 9.86], [-3.68, 3.11, 9.94], [-3.67, 2.02, 12.7], [-1.84, 4.43, 12.7], [-1.54, 3.53, 15.5], [-3.45, 1.04, 15.48], [-0.03, 8.97, 18.15], [-2.04, 2.04, 18.05], [-3.66, 9.4, 6.89], [-1.82, 6.99, 7.22], [-1.85, 5.49, 9.86], [-3.68, 7.92, 9.94], [-3.67, 6.84, 12.7], [-1.84, 9.24, 12.7], [-1.45, 8.17, 15.46], [-3.42, 5.86, 15.44], [-3.92, 4.39, 18.02], [-2.66, 7.5, 18.13], [0.01, 4.58, 6.89], [-9.16, 2.18, 7.22], [-9.19, 0.67, 9.86], [-0.01, 3.11, 9.94], [0.0, 2.02, 12.7], [-9.17, 4.43, 12.7], [-8.88, 3.27, 16.0], [0.2, 1.07, 15.61], [-7.29, 9.28, 18.92], [-9.85, 2.6, 18.83], [0.01, 9.4, 6.89], [1.85, 6.99, 7.22], [1.82, 5.49, 9.86], [-0.01, 7.92, 9.94], [0.0, 6.84, 12.7], [1.84, 9.24, 12.7], [2.13, 8.31, 15.68], [0.5, 5.78, 15.4], [-0.59, 5.16, 18.06], [2.2, 6.71, 18.42], [-9.65, 2.86, 36.31], [-2.28, 2.19, 35.98], [-5.85, 3.45, 35.79], [-3.5, 4.42, 35.24], [-9.66, 1.04, 34.51], [-0.29, 3.38, 34.39], [-5.12, 3.15, 33.28], [-2.71, 4.08, 32.86], [-6.51, 5.42, 32.96], [-0.28, 1.55, 32.57], [-9.07, 0.86, 30.99], [-5.42, 3.17, 30.58], [-9.64, 2.9, 29.53], [-5.99, 5.22, 29.12], [-3.71, 4.48, 27.63], [-8.46, 0.63, 27.13], [-1.23, 1.94, 27.09], [-9.84, 2.89, 26.74], [-3.71, 2.65, 25.82], [-5.25, 4.99, 25.59], [-0.32, 1.57, 24.68], [-8.94, 2.51, 24.32], [-1.7, 3.82, 24.29], [-5.25, 3.17, 23.79], [-2.98, 2.44, 22.34], [-0.54, 1.56, 21.88], [-3.56, 4.5, 20.93], [-1.18, 3.6, 20.45], [-7.2, 9.29, 36.31], [0.16, 8.61, 35.98], [-7.07, 0.24, 35.79], [-4.72, 1.21, 35.24], [-7.22, 7.46, 34.51], [-1.52, 0.16, 34.39], [-2.68, 9.57, 33.28], [-3.93, 0.87, 32.86], [-7.74, 2.21, 32.96], [2.16, 7.97, 32.57], [-6.62, 7.28, 30.99], [-2.98, 9.59, 30.58], [-7.19, 9.32, 29.53], [-7.21, 2.01, 29.12], [-4.93, 1.27, 27.63], [-6.01, 7.05, 27.13], [1.21, 8.36, 27.09], [-7.4, 9.31, 26.74], [-1.26, 9.08, 25.82], [-6.47, 1.79, 25.59], [2.12, 7.98, 24.67], [-6.5, 8.93, 24.32], [-2.93, 0.6, 24.29], [-2.81, 9.6, 23.79], [-0.55, 8.87, 22.32], [1.86, 7.96, 21.84], [-4.76, 1.31, 20.87], [-2.37, 0.41, 20.48], [-8.42, 6.08, 36.31], [-1.06, 5.4, 35.98], [-4.63, 6.66, 35.79], [-2.27, 7.63, 35.24], [-8.44, 4.25, 34.51], [0.93, 6.59, 34.39], [-3.9, 6.36, 33.28], [-1.48, 7.3, 32.86], [-5.29, 8.63, 32.96], [0.94, 4.76, 32.57], [-7.84, 4.07, 30.99], [-4.2, 6.38, 30.58], [-8.41, 6.11, 29.53], [-4.76, 8.43, 29.12], [-2.48, 7.69, 27.63], [-7.23, 3.84, 27.13], [-0.01, 5.15, 27.09], [-8.62, 6.1, 26.74], [-2.48, 5.86, 25.82], [-4.03, 8.21, 25.59], [0.9, 4.78, 24.66], [-7.71, 5.72, 24.32], [-0.49, 7.03, 24.28], [-4.03, 6.38, 23.79], [-1.75, 5.66, 22.33], [0.67, 4.8, 21.79], [-2.4, 7.73, 20.95], [-0.01, 6.88, 20.41]], "relaxed_positions_A": [[-7.33, 4.58, 6.89], [-5.49, 2.18, 7.22], [-5.52, 0.67, 9.86], [-7.35, 3.11, 9.94], [-7.34, 2.02, 12.7], [-5.5, 4.43, 12.7], [-5.48, 3.39, 15.52], [-7.2, 0.85, 15.43], [-8.0, 0.07, 18.42], [-5.61, 1.83, 18.21], [-7.33, 9.4, 6.89], [-5.49, 6.99, 7.22], [-5.52, 5.49, 9.86], [-7.35, 7.92, 9.94], [-7.34, 6.84, 12.7], [-5.5, 9.24, 12.7], [-5.49, 8.2, 15.5], [-7.29, 5.8, 15.61], [-7.2, 4.24, 18.97], [-5.55, 6.76, 18.24], [-3.66, 4.58, 6.89], [-1.82, 2.18, 7.22], [-1.85, 0.67, 9.86], [-3.68, 3.11, 9.94], [-3.67, 2.02, 12.7], [-1.84, 4.43, 12.7], [-1.64, 3.5, 15.47], [-3.55, 1.06, 15.5], [0.04, 9.01, 18.1], [-1.82, 2.0, 18.03], [-3.66, 9.4, 6.89], [-1.82, 6.99, 7.22], [-1.85, 5.49, 9.86], [-3.68, 7.92, 9.94], [-3.67, 6.84, 12.7], [-1.84, 9.24, 12.7], [-1.54, 8.13, 15.46], [-3.59, 5.82, 15.46], [-3.71, 4.35, 18.1], [-2.42, 7.33, 18.2], [0.01, 4.58, 6.89], [-9.16, 2.18, 7.22], [-9.19, 0.67, 9.86], [-0.01, 3.11, 9.94], [0.0, 2.02, 12.7], [-9.17, 4.43, 12.7], [-8.91, 3.31, 15.89], [0.19, 1.07, 15.66], [-7.24, 9.27, 18.85], [-9.64, 2.54, 18.98], [0.01, 9.4, 6.89], [1.85, 6.99, 7.22], [1.82, 5.49, 9.86], [-0.01, 7.92, 9.94], [0.0, 6.84, 12.7], [1.84, 9.24, 12.7], [2.08, 8.33, 15.65], [0.4, 5.79, 15.41], [-0.39, 5.02, 18.09], [2.22, 6.76, 18.43], [-9.64, 2.88, 36.31], [-2.28, 2.2, 35.99], [-5.84, 3.47, 35.8], [-3.49, 4.43, 35.25], [-9.66, 1.05, 34.52], [-0.29, 3.39, 34.39], [-5.12, 3.16, 33.28], [-2.7, 4.1, 32.87], [-6.51, 5.43, 32.97], [-0.28, 1.56, 32.57], [-9.06, 0.87, 30.99], [-5.42, 3.18, 30.58], [-9.63, 2.91, 29.53], [-5.98, 5.23, 29.12], [-3.7, 4.49, 27.63], [-8.45, 0.64, 27.14], [-1.23, 1.95, 27.09], [-9.84, 2.9, 26.75], [-3.7, 2.67, 25.82], [-5.26, 5.0, 25.6], [-0.34, 1.57, 24.67], [-8.96, 2.52, 24.3], [-1.71, 3.83, 24.27], [-5.27, 3.17, 23.79], [-2.98, 2.45, 22.29], [-0.53, 1.57, 21.83], [-3.63, 4.53, 20.96], [-1.24, 3.64, 20.45], [-7.19, 9.3, 36.31], [0.17, 8.63, 35.99], [-7.07, 0.26, 35.8], [-4.71, 1.22, 35.25], [-7.21, 7.47, 34.52], [-1.51, 0.18, 34.39], [-2.67, 9.58, 33.28], [-3.92, 0.89, 32.87], [-7.73, 2.22, 32.97], [2.17, 7.98, 32.57], [-6.62, 7.29, 30.99], [-2.97, 9.61, 30.58], [-7.18, 9.34, 29.53], [-7.21, 2.02, 29.12], [-4.92, 1.28, 27.63], [-6.0, 7.07, 27.14], [1.22, 8.37, 27.09], [-7.39, 9.32, 26.75], [-1.25, 9.09, 25.82], [-6.49, 1.79, 25.6], [2.1, 7.98, 24.67], [-6.52, 8.94, 24.3], [-2.94, 0.61, 24.27], [-2.82, 9.6, 23.8], [-0.57, 8.87, 22.28], [1.86, 7.96, 21.81], [-4.79, 1.32, 20.88], [-2.39, 0.42, 20.47], [-8.42, 6.09, 36.31], [-1.05, 5.41, 35.99], [-4.62, 6.68, 35.8], [-2.27, 7.64, 35.25], [-8.43, 4.26, 34.52], [0.94, 6.6, 34.39], [-3.9, 6.37, 33.28], [-1.48, 7.31, 32.87], [-5.28, 8.64, 32.97], [0.95, 4.77, 32.57], [-7.84, 4.08, 30.99], [-4.19, 6.4, 30.58], [-8.41, 6.12, 29.53], [-4.76, 8.44, 29.12], [-2.48, 7.7, 27.63], [-7.23, 3.86, 27.14], [-0.0, 5.16, 27.09], [-8.61, 6.11, 26.75], [-2.48, 5.88, 25.82], [-4.04, 8.21, 25.6], [0.88, 4.78, 24.66], [-7.73, 5.72, 24.31], [-0.5, 7.04, 24.27], [-4.05, 6.39, 23.8], [-1.78, 5.67, 22.29], [0.65, 4.81, 21.77], [-2.46, 7.76, 20.97], [-0.05, 6.88, 20.4]], "largest_force_eV_per_A": 0.061}, "run_times": ["structure search with the learned potential PET-MAD and D3 (144 atoms): 256 s on 16 vCPUs (AMD EPYC).", "r²SCAN+rVV10 relaxation of a slab in our DFT code, 5 runs (60 to 144 atoms): 58 to 584 s each on 16 vCPUs (Intel Xeon).", "r²SCAN+rVV10 single point of a slab in our DFT code, 2 runs (144 atoms): 278 to 471 s each on 60 vCPUs (Intel Xeon).", "r²SCAN+rVV10 single point of a slab in our DFT code, 3 runs (60 to 84 atoms): 97 to 275 s each on 16 vCPUs (Intel Xeon)."]}